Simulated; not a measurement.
{"material": "amorphous In₅₁Sn₄₉ oxide", "nominal_atomic_percent": {"In": 18.58, "O": 63.57, "Sn": 17.85}, "how_its_cells_were_made": "The learned potential PET-MAD-S 1.6 cooled 6 melts of about 97 atoms (starting temperature 3300 to 4000 K) at 74 to 87 K/ps, with its pressure corrected to DFT's, to 45% of their starting temperature, and then to 300 K in a few ps. VASP, in r²SCAN+rVV10 without spin, then relaxed each glass's atoms and volume at 0 K. Springs kept the hot anions from pairing. So fast a quench leaves more disorder than a real glass has, and the composition may really crystallise or unmix.", "cell": "Number 5 of 6. One cell's values scatter about the glass's.", "atoms_in_the_cell": {"In": 18, "O": 61, "Sn": 17}, "structure": {"method": "A learned potential's quench, last relaxed in r²SCAN+rVV10 by our DFT code.", "cubic_cell_side_angstrom": 10.803, "positions_angstrom": {"In": [[5.35, 0.94, 3.18], [4.69, 7.32, 0.04], [8.41, 6.2, 10.42], [6.93, 9.43, 1.28], [3.72, 6.94, 3.25], [9.49, 8.61, 7.59], [5.31, 3.26, 10.37], [0.26, 5.23, 7.93], [0.42, 0.64, 6.89], [8.87, 0.44, 4.11], [2.47, 7.97, 8.36], [2.33, 5.14, 5.68], [4.68, 5.39, 8.06], [3.98, 3.84, 2.48], [6.44, 8.63, 8.25], [9.91, 9.04, 1.96], [1.88, 2.51, 10.02], [8.31, 0.94, 10.06]], "O": [[3.93, 4.05, 6.68], [2.24, 6.05, 7.62], [0.89, 3.77, 6.52], [0.65, 1.06, 8.86], [9.7, 1.6, 5.82], [2.33, 7.04, 4.73], [4.3, 2.54, 4.19], [10.45, 9.74, 5.95], [8.11, 10.27, 8.15], [6.35, 5.34, 6.56], [4.1, 5.06, 10.09], [3.88, 5.03, 4.21], [1.87, 6.13, 2.02], [6.25, 1.26, 10.32], [1.14, 4.4, 9.65], [2.36, 8.97, 6.5], [8.21, 9.21, 3.18], [8.88, 2.24, 0.79], [3.81, 2.07, 9.46], [6.77, 2.75, 6.22], [5.56, 2.77, 1.58], [7.32, 1.24, 2.88], [9.25, 2.9, 3.42], [2.55, 7.28, 10.33], [10.32, 0.31, 2.71], [4.81, 7.36, 8.68], [6.81, 7.33, 0.85], [0.15, 5.21, 4.35], [8.73, 9.99, 0.35], [5.87, 7.17, 3.89], [0.86, 1.28, 0.55], [8.11, 7.92, 5.82], [9.02, 4.62, 6.04], [10.57, 7.75, 3.69], [3.31, 0.91, 2.41], [5.49, 8.84, 6.33], [9.86, 7.02, 0.95], [4.78, 5.78, 1.75], [1.09, 2.43, 3.82], [7.55, 4.78, 1.06], [1.85, 9.96, 3.81], [2.68, 3.55, 0.96], [8.63, 6.03, 3.28], [5.47, 0.41, 7.71], [5.67, 9.36, 10.28], [0.93, 9.26, 1.04], [0.48, 8.98, 8.81], [7.3, 10.73, 5.35], [10.62, 7.02, 6.58], [9.17, 5.03, 8.79], [6.54, 4.25, 3.58], [3.82, 8.36, 1.77], [8.12, 7.58, 8.84], [8.26, 2.21, 8.31], [2.35, 0.96, 6.29], [5.71, 9.72, 2.92], [10.79, 4.15, 1.46], [3.42, 9.91, 8.5], [2.95, 10.53, 0.01], [6.43, 4.43, 9.08], [4.28, 0.04, 4.79]], "Sn": [[9.3, 6.47, 5.11], [3.96, 10.23, 6.6], [2.6, 1.17, 4.32], [6.69, 8.86, 4.63], [7.74, 4.14, 7.59], [10.69, 5.88, 2.41], [10.37, 3.37, 5.04], [5.41, 4.0, 5.3], [7.28, 0.98, 7.03], [6.74, 6.02, 2.48], [10.62, 2.21, 1.97], [2.63, 9.9, 1.91], [1.06, 8.53, 5.07], [7.58, 3.06, 2.14], [2.26, 5.39, 0.18], [1.0, 10.35, 10.16], [4.63, 0.23, 9.67]]}}, "density": {"method": "The volume that VASP's r²SCAN+rVV10 gave after the learned potential's quench.", "known_error": "It was 4% from the measured density (root mean square) in 45 oxide glasses and dense films.", "g_per_cm3": 6.67}, "thermal_conductivity": {"method": "Calculated by the harmonic theory of Allen and Feldman, in r²SCAN+rVV10 without spin, by our plane-wave PAW DFT code. That relaxed the cell's atoms again at its volume, to 0.003 eV/Å, and found its force constants by perturbation theory, at 500 eV and Γ. They were interpolated to 4×4×4 wavevectors, with the long-ranged forces of the Born charges. A mode's diffusivity sums its couplings to the others by the heat flux, and we gave that sum's delta function a Gaussian's standard deviation of 1.1 meV, which is four spacings of the lower half of the modes. The modes have Bose–Einstein statistics, and the structure is frozen at every temperature. Anharmonicity, the long free paths of sound waves, any electrons' heat and a film's interfaces are left out.", "known_error": "It usually reads low, and it failed its check on films. For about 55 bulk oxide glasses at room temperature, it gave a median 0.8 of the measured value, and 0.65 to 1.1 for eight in ten. About a quarter of those were measured as diffusivities, which we multiplied by our own heat capacities. For 19 oxide and nitride films the median was 0.8 too, but that range was 0.5 to 1.6, and it predicted the changes between one laboratory's films no better than assuming none. In–Zn and In–Ga–Zn oxides read 0.45 to 0.75, and no oxide of Hf or Zr could be checked. Other temperatures are nearly unchecked, and the cold values can be much lower still, as Si₃N₄'s was at 100 K.", "at_300_k_w_per_m_k": 0.757, "along_x_y_and_z_at_300_k_w_per_m_k": [0.726, 0.761, 0.784], "by_temperature_w_per_m_k": {"100 K": 0.412, "150 K": 0.545, "200 K": 0.641, "250 K": 0.709, "300 K": 0.757, "400 K": 0.816, "500 K": 0.849, "600 K": 0.868}}, "dielectric_response": {"method": "Perturbation theory in r²SCAN+rVV10 by our DFT code, on a shifted 2×2×2 mesh, with the ions' part from the harmonic modes at Γ. One soft mode can dominate that part in a cell.", "known_error": "These weren't themselves checked against measurements. In 356 oxide cells both constants were a median 2% above those of a method in VASP, whose static constant erred by about 25% against measured oxides. That one was 1.6 to 1.8 times too high for five of nine films with much La or Zr, and only 0.4 to 0.6 of the four highest measured constants, those of Nb₂O₅, SrTa₂O₆, LaLuO₃ and a bismuth borate.", "electronic_dielectric_constant": 4.35, "static_dielectric_constant": 15.0, "mean_born_charges_e": {"In": 3.3, "O": -2.1, "Sn": 4.05}}, "run_times": ["r²SCAN+rVV10 relaxation, perturbation theory with a field and Allen–Feldman sums in our DFT code (96 atoms): 620 s on 16 vCPUs (AMD EPYC)."]}